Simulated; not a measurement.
{"formula": "C5H5AgN2O4", "space_group": "C2/c", "property": "Bader charges", "method": {"name": "r²SCAN+rVV10, with Bader's analysis of the density", "program": "our DFT code", "known_error": "In our tests on over 100 crystals, our DFT code's and VASP's mean charges of an element differed by 0.01 e in the median, and by about 0.3 e at most, in perchlorates, where our DFT code's match a calculation with all the electrons."}, "notes": ["Sites are numbered by element in the order of the structure's list, and are given only where an element's atoms differ by 0.05 e or more.", "A Bader charge is not an oxidation state: in a salt it's usually smaller, and in an alloy it also counts how the atoms share the space.", "Our own script averages the atoms' charges, and gives any maximum of the density on a bond between two like atoms of a non-metal or metalloid to those atoms.", "The remaining notes are on the crystal's structure and ground state.", "r²SCAN+rVV10 puts Cu's and Ag's filled d levels too high, so such a compound's gap is typically 0.6 to 1.1 eV too narrow, and can close."], "caution": "The crystal's structure or ground state is in some doubt; see the notes after the results.", "structure": {"cell": {"a": 18.781, "b": 3.485, "c": 21.28, "beta": 103.65}, "sites": [["Ag", "8f", 0.0599, 0.1289, 0.0507], ["C", "8f", 0.061, 0.6005, 0.8514], ["C", "8f", 0.086, 0.4786, 0.9166], ["C", "8f", 0.1043, 0.5549, 0.8088], ["C", "8f", 0.1574, 0.3156, 0.9341], ["C", "8f", 0.1982, 0.2766, 0.8892], ["O", "8f", 0.0461, 0.5131, 0.9577], ["O", "8f", 0.1006, 0.1036, 0.6792], ["O", "8f", 0.1509, 0.275, 0.6013], ["O", "8f", 0.2019, 0.4324, 0.7006], ["N", "8f", 0.1512, 0.2691, 0.6616], ["N", "8f", 0.1714, 0.3942, 0.8278], ["H", "8f", 0.0074, 0.2677, 0.3364], ["H", "8f", 0.0889, 0.3568, 0.2587], ["H", "8f", 0.1784, 0.2148, 0.9832], ["H", "8f", 0.201, 0.3579, 0.7936], ["H", "8f", 0.2521, 0.1463, 0.8991]], "relaxed_in": "r²SCAN+rVV10", "starting_structure": "a measured one from the Crystallography Open Database"}, "values": {"mean_charges_e": {"Ag": 0.71, "C": 0.34, "O": -0.73, "N": -0.24, "H": 0.2}, "charges_of_unlike_sites_e": {"C1": 0.0, "C2": 0.82, "C3": 0.45, "C4": -0.01, "C5": 0.45, "O1": -1.22, "O2": -0.55, "O3": -0.6, "O4": -0.55, "N1": 0.88, "N2": -1.37, "H1": 0.1, "H2": 0.14, "H3": 0.07, "H4": 0.52, "H5": 0.16}, "mean_basin_volumes_Å3": {"Ag": 19.0, "C": 9.6, "O": 14.1, "N": 9.1, "H": 5.1}}, "ground_state": {"method": "r²SCAN+rVV10", "program": "our DFT code", "energy_above_hull_meV_per_atom": 442, "magnetic_order": "none"}, "notes_on_the_results": {"notes": ["The remaining notes are on the crystal's structure and ground state.", "The crystal's relaxation moved far from the starting structure.", "Its volume ends 7% smaller than in the measured structure from which it began. The calculation leaves out thermal and zero-point expansion."]}, "run_times": {"this_property": ["Our DFT code, r²SCAN+rVV10 single point with Bader charges (68 atoms, 90 k-points): 55 s on 16 vCPUs (AMD EPYC)."]}}